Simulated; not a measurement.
{"formula": "CuGa2AsS2", "space_group": "I-4m2", "property": "point defect", "of": {"defect": "F on S's site"}, "method": {"name": "HSE06 supercell at one k-point, with the atoms held where r²SCAN left them after a search in PBEsol, and corrected for its size", "program": "VASP 6.6.1, with our DFT code for the band gap and the permittivities, our DFT code for the step to the valence-band top, and pydefect 0.10.1 for the correction", "known_error": "Twenty donors' levels were 0.13 eV from measured ones on average, but the eight deeper than 0.1 eV were 0.3 off and the worst 1.2. Any check of this hybrid's levels against measurement, here or in the notes, used r²SCAN's step from the supercell's highest filled level to the valence-band top. None was repeated with the hybrid's own step, which is used here. That step is calculated in our DFT code, and is taken to be the same in VASP."}, "notes": ["Charges from +1 to −1 were calculated, in a supercell of 54 atoms whose images lie 11.5 Å apart. There, at one mean-value k-point, away from Γ, VASP relaxed nine defect structures with PBEsol, and then, with r²SCAN, the best at each charge that the defect held. A relaxation stops, often at its first step in the second functional, once it is predicted to gain under 4 meV more in the first or 8 meV in the second, and that gain is counted. One that runs out of steps may have up to 50 meV left. The size correction (after Kumagai and Oba) uses a static permittivity of 9.9 to 11.4 by axis, from our DFT code's perturbation theory with r²SCAN. That functional gives this crystal a direct gap of only 0.40 eV, so the permittivity is a rough one, from a coarse k-mesh that avoids the points of high symmetry.", "Only the nearest neighbours are listed, so longer bonds may be left out.", "The remaining notes are on the crystal's structure and ground state.", "r²SCAN puts Cu's and Ag's filled d levels too high, so such a compound's gap is typically 0.6 to 1.1 eV too narrow, and can close."], "caution": "Some of these results are doubtful; see the notes after them.", "structure": {"cell": {"a": 3.841, "c": 16.24}, "sites": [["Cu", "2a", 0, 0, 0], ["Ga", "4e", 0, 0, 0.3393], ["As", "2c", 0, 0.5, 0.25], ["S", "4f", 0, 0.5, 0.5782]], "relaxed_in": "r²SCAN", "starting_structure": "a calculated one, made by putting other elements into a structure from the Materials Project or the Crystallography Open Database and relaxing it with the learned potential PET-OMat"}, "values": {"host_band_gap_eV": 1.16, "stable_charges": [1, -1], "further_charges_may_be_stable": true, "transition_levels": [{"charges": "+1/-1", "above_valence_band_eV": 0.95, "below_conduction_band_eV": 0.21}]}, "ground_state": {"method": "r²SCAN", "program": "our DFT code", "energy_above_hull_meV_per_atom": 39, "magnetic_order": "none"}, "notes_on_the_results": {"notes": ["VASP then ran HSE06 on three of the defect's structures and on the perfect cell, with the atoms held. Those are the states that were stable in r²SCAN or might become so, and the hybrid hasn't tested any other charge. The valence-band top is the perfect cell's highest level, moved by HSE06's own step from its k-point to the true top, and the gap of 1.2 eV is HSE06's by our DFT code. The step from the perfect cell's highest filled level to the valence-band top is 0.13 eV, by two HSE06 runs in our DFT code on r²SCAN's structures: the perfect supercell at its one k-point, and the crystal's own cell on a k-mesh. Having only one k-point shifts that level, usually downwards through the exact exchange, and counting the step from it cancels that error.", "As the Fermi level rises through the gap, the defect's charge goes from +1 to −1. (+1/−1) lies 0.95 eV above the valence-band top and 0.21 eV below the conduction-band bottom. It takes more than one electron at once, but there the charge 0 lies 0.08 eV higher, so near that a negative U isn't shown.", "Counting from the valence-band top, the study from r²SCAN's energies, in the same gap, has (+1/−1) at 0.91 eV.", "At a charge of +1, it has 2 Ga at 2.04 Å, where S had 2 Cu at 2.30 Å and 2 Ga at 2.34 Å (of which 2 Cu are now 3.30 to 3.47 Å away), and lies 0.7 Å off the site. At a charge of −1, it has 2 Ga at 1.85 to 2.50 Å, where S had 2 Cu at 2.30 Å and 2 Ga at 2.34 Å (of which 2 Cu are now 2.61 to 3.06 Å away), and lies 0.9 Å off the site, and one Ga atom has moved 0.8 Å towards the defect's site.", "Not every starting structure settled in the search for a distortion that traps an electron at a charge of +1, so a lower state at a charge of 0 may have been missed."]}, "run_times": {"this_property": ["Our DFT code, r²SCAN single point (6 atoms, 72 k-points): 6 s on 4 vCPUs (AMD EPYC).", "Our DFT code, HSE06 single point (6 atoms, 147 k-points): 26 s on 16 vCPUs (AMD EPYC).", "Our DFT code, r²SCAN single point with band energies (6 atoms, 144 k-points, bands at 4 k-points): 7 s on 4 vCPUs (AMD EPYC).", "Our DFT code, r²SCAN DFPT permittivity and Born charges with their ground state (6 atoms, 64 k-points): 2.8 min on 4 vCPUs (AMD EPYC).", "Our DFT code, r²SCAN DFPT Γ-point phonons with their ground state (6 atoms, 64 k-points): 12 min on 4 vCPUs (AMD EPYC).", "pydefect, finite-size charge corrections, 10 runs: 2 s each on 4 vCPUs (AMD EPYC), summing to 20 s.", "Our DFT code, HSE06 single point of the perfect supercell for the step to the valence-band top (54 atoms, 1 k-point): 12 s on 16 vCPUs (Intel Xeon).", "Our DFT code, HSE06 single point with band edges for the step to the valence-band top (6 atoms, 147 k-points): 10 s on 16 vCPUs (Intel Xeon).", "Its runs, timed or not, include those on the perfect crystal, and the semilocal search for the defect's structures."]}}